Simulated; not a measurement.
{"formula": "CdTe", "space_group": "F-43m", "property": "the elastic constants, and the bulk, shear and Young's moduli", "method": {"name": "small strains, starting from the crystal as relaxed in PBE+D3", "program": "our DFT code", "run_in": "PBE+D3", "as_run": ["Our DFT code strained the relaxed crystal, in PBE+D3."], "in_general": "The cell is strained slightly along each independent direction, its atoms are relaxed, and the elastic constants are read from the stresses, in the ground state's own method and magnetic order. The moduli are Hill's means for a dense polycrystal at 0 K. They say how a perfect crystal gives at first, and nothing of when it yields or breaks. Our DFT code, VASP or ABINIT gives the forces and stresses, and our own scripts fit the constants to them. Outside our DFT code they also relax the atoms, and they correct VASP's stress for its cutoff."}, "notes": ["Our DFT code strained the relaxed crystal, in PBE+D3."], "structure": {"cell": {"a": 6.517}, "sites": [["Cd", "4a", 0, 0, 0], ["Te", "4c", 0.25, 0.25, 0.25]], "relaxed_in": "PBE+D3", "starting_structure": "a measured one from the Crystallography Open Database"}, "values": {"bulk_modulus_in_GPa": 40, "shear_modulus_in_GPa": 13, "Young's_modulus_in_GPa": 34}, "notes_on_the_results": {"notes": ["Elastic constants in GPa (atoms relaxed under strains of about 1%): C₁₁ = 49.8, C₁₂ = 35.1, C₄₄ = 18.1.", "A polycrystal, by Hill's mean: bulk modulus 40.0 GPa, shear modulus 12.6 GPa, Young's modulus 34.2 GPa, Poisson's ratio 0.36."]}, "run_times": {"this_calculation": ["Our DFT code, PBE+D3 relaxation in a fixed cell for the elastic constants, 2 runs (2 atoms, 9×9×9 k-mesh, 3 steps): 9 s each on 4 vCPUs (AMD EPYC)."]}}